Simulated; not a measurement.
{"formula": "Na3OsO4(OH)2", "space_group": "P2_1/m", "property": "refractive index and optical absorption", "method": {"name": "r²SCAN by independent particles, moved to HSE06's gap, without excitons, local fields, phonons or spin–orbit coupling", "program": "dft", "known_error": "We have no test on magnets, and in our tests on 54 other crystals with direct gaps over 1.2 eV, it missed the refractive index measured below the gap by 3% on average."}, "notes": ["Spin–orbit coupling, which is left out, may change the gap and this spectrum.", "The onsets share the error of HSE06's gap. In our one test on a magnet of a 4d or 5d metal HSE06's gap was about 2 eV wider than the measured one, and in 44 magnetic insulators of 3d metals it missed by 0.7 eV on average.", "The remaining notes are on the crystal's structure and ground state.", "The magnetic orders were compared without spin–orbit coupling, which is strong on Os, and can change which is lowest.", "r²SCAN can choose the wrong magnetic order, or give one to a crystal that really has none."], "caution": "Some of these results are doubtful; see the notes after them.", "values": {"refractive_index_at_long_wavelengths": 1.95, "electronic_permittivity": 3.82, "refractive_index_at_589_nm": 2.15, "refractive_index_at_589_nm_by_polarisation": {"at 18° from c": 2.02, "along b": 2.22, "at 46° from a": 2.22}, "birefringence_at_long_wavelengths": 0.172, "birefringence_at_589_nm": 0.205, "abbe_number": null, "onset_of_direct_absorption_at_1_per_μm_eV": 2.23, "onset_above_band_gap_eV": 0.03, "onset_of_direct_absorption_at_10_per_μm_eV": 2.29, "direct_absorption_at_589_nm_per_μm": 0, "efficiency_of_an_ideal_solar_cell_0.5_μm_thick_by_direct_absorption_percent": 13.3}, "structure": {"cell": {"a": 5.72, "b": 9.213, "c": 5.906, "beta": 118.01}, "sites": [["Na", "2e", 0.0179, 0.25, 0.4799], ["Na", "4f", 0.4542, 0.0726, 0.2492], ["Os", "2e", 0.7824, 0.25, 0.8789], ["O", "2e", 0.1322, 0.25, 0.0166], ["O", "2e", 0.4634, 0.25, 0.6077], ["O", "4f", 0.1776, 0.5821, 0.3541], ["O", "4f", 0.2572, 0.6085, 0.9283], ["H", "4f", 0.0149, 0.5288, 0.2505]], "relaxed_in": "r²SCAN", "starting_structure": "a measured one from the Crystallography Open Database"}, "ground_state": {"method": "r²SCAN", "program": "dft", "energy_above_hull_meV_per_atom": 0, "magnetic_order": "antiferromagnetic"}, "notes_on_the_results": {"notes": ["Every transition is moved up by 1.29 eV, which makes the least direct gap 2.23 eV, as in HSE06. The band gap in HSE06 is 2.20 eV, and without phonons nothing is absorbed between the two.", "The transition across r²SCAN's least direct gap is forbidden or nearly so: its Kane energy 2|p|²/m is under 0.01 eV. The first transition at that point whose mean Kane energy is 1 eV or more lies 2.77 eV higher. But absorption is strong just above that gap, so the transition across the least direct gap doesn't describe the edge.", "The polarisations' onsets lie close together: their spread, from where one reaches 1 per μm to where all do, is 0.04 eV.", "Up to 9 eV, the mean ε₂, smoothed, has peaks of 1.3 at 2.3 eV, 0.27 at 3.1 eV, 5.4 at 5.0 eV and 4.3 at 8.2 eV.", "The mean index doesn't rise from 656 nm to 486, where it is 2.07 and 1.93, so it has no Abbe number.", "Sunlight (AM1.5G) offers 10.6 mA/cm² above the band gap of 2.20 eV, of which a film 500 nm thick on a mirror, with no reflection at its front, absorbs 7.6. With only the radiative loss of a perfect absorber with that gap, a film's efficiency would be 13.3%. That is as uncertain as the absorption near the edge.", "The shift exceeds the gap that it corrects, so the strength of the absorption near the edge is uncertain. Where that absorption is strong, the index is uncertain too, even at long wavelengths. In a magnet one shift for all transitions is crude, and those within an ion's own shell, which colour many such crystals, are missing. If p, d or f levels of Os form a band edge, spin–orbit coupling mixes them, which can brighten a weak or forbidden transition, though not one that parity forbids.", "The remaining notes are on the crystal's structure and ground state.", "Without a U, the gap in r²SCAN of a compound with moments on an open d shell can be several times too narrow."]}, "run_times": {"this_property": ["HSE06 single point with band energies (48 atoms, 16 k-points, bands at 7 k-points, spin-polarised): 77 s on 32 vCPUs (AMD EPYC).", "r²SCAN single point with independent-particle optics, 2 runs (48 atoms, 72 k-points, spin-polarised): 93 s (1 k-point for the optics, 79 empty bands) and 38 min (146 empty bands) on 16 vCPUs (AMD EPYC).", "Together these used 11 vCPU-hours."]}}